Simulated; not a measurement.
{"material": "amorphous W₅₂Zr₄₈", "nominal_atomic_percent": {"W": 52.0, "Zr": 48.0}, "how_its_cells_were_made": "The learned potential PET-MAD-S 1.6 cooled 6 melts of about 100 atoms (starting temperature 2500 to 2900 K) at 20 to 23 K/ps, with its pressure corrected to DFT's, to 45% of their starting temperature, and then to 300 K in a few ps. VASP, in r²SCAN at one k-point, without spin, then relaxed each glass's atoms and volume at 0 K. So fast a quench leaves more disorder than a real glass has, and the composition may really crystallise or unmix.", "cell": "Number 1 of 6. One cell's values scatter about the glass's.", "atoms_in_the_cell": {"W": 52, "Zr": 48}, "structure": {"method": "A learned potential's quench, relaxed in r²SCAN by VASP.", "cubic_cell_side_angstrom": 12.511, "positions_angstrom": {"W": [[7.96, 4.14, 8.06], [1.06, 6.26, 7.78], [9.4, 7.17, 10.93], [4.29, 8.48, 11.48], [3.57, 12.31, 5.38], [3.15, 0.09, 2.5], [0.5, 1.38, 2.0], [3.59, 6.61, 7.47], [7.27, 2.04, 9.5], [5.62, 5.72, 2.03], [6.93, 12.24, 10.75], [3.35, 10.51, 0.78], [5.83, 4.06, 12.19], [7.08, 0.5, 2.43], [8.06, 1.62, 6.96], [8.94, 5.98, 6.08], [1.96, 8.1, 0.43], [10.15, 3.44, 6.34], [7.76, 6.59, 8.97], [3.77, 5.73, 0.11], [8.85, 8.6, 0.59], [11.66, 12.36, 0.28], [0.89, 11.0, 1.76], [2.71, 3.73, 11.26], [10.27, 8.19, 5.76], [0.9, 5.71, 12.38], [7.2, 10.37, 7.87], [9.68, 4.4, 3.75], [1.86, 3.45, 1.31], [11.03, 9.86, 1.55], [5.03, 4.4, 4.22], [1.22, 2.15, 9.37], [12.26, 8.43, 7.22], [7.03, 1.71, 12.43], [0.47, 7.97, 2.42], [1.08, 0.01, 4.27], [2.6, 9.47, 3.22], [10.92, 5.12, 11.66], [2.13, 1.74, 6.6], [7.46, 3.67, 5.37], [7.43, 5.94, 3.95], [1.5, 10.98, 6.32], [6.0, 9.9, 0.24], [11.29, 7.5, 0.4], [9.05, 10.28, 3.45], [4.46, 8.05, 1.62], [12.11, 0.31, 10.24], [0.4, 4.66, 9.85], [2.75, 4.08, 8.49], [0.17, 3.64, 7.24], [8.9, 5.76, 1.23], [5.2, 12.44, 0.46]], "Zr": [[2.55, 4.84, 5.65], [12.15, 2.74, 4.38], [2.64, 6.61, 10.23], [9.16, 12.19, 8.74], [4.5, 1.76, 10.26], [12.15, 9.88, 4.36], [9.56, 1.15, 11.35], [10.89, 12.28, 3.07], [5.42, 8.23, 8.74], [12.24, 7.67, 10.15], [7.48, 8.6, 5.62], [4.36, 11.01, 10.4], [2.23, 0.67, 12.11], [10.62, 5.7, 8.37], [2.34, 12.24, 8.62], [10.0, 2.5, 1.49], [9.93, 11.0, 6.03], [12.04, 10.72, 8.52], [7.49, 9.45, 10.54], [1.08, 10.34, 11.29], [4.36, 9.83, 6.36], [7.13, 8.32, 2.56], [7.12, 11.64, 5.37], [5.37, 4.97, 9.66], [9.0, 1.5, 4.36], [5.0, 2.96, 7.01], [4.43, 2.61, 1.32], [11.94, 4.94, 2.12], [5.57, 0.01, 7.91], [2.7, 2.5, 3.93], [8.39, 4.27, 11.07], [4.7, 7.42, 4.41], [2.58, 5.96, 2.73], [5.23, 10.72, 3.2], [10.07, 7.4, 3.19], [5.6, 1.49, 4.37], [10.41, 10.26, 11.16], [9.47, 8.71, 8.31], [2.26, 9.09, 8.52], [7.25, 3.4, 2.36], [6.65, 6.87, 12.06], [10.54, 2.71, 9.14], [11.91, 0.81, 6.87], [6.06, 5.9, 6.67], [11.91, 5.83, 5.31], [8.52, 11.53, 0.77], [12.35, 2.74, 11.97], [1.85, 7.95, 5.42]]}}, "density": {"method": "The volume that VASP's r²SCAN gave after the learned potential's quench.", "known_error": "Against 31 measured amorphous metals it was 3% high on average, and its root-mean-square error in a change was 9%.", "g_per_cm3": 11.8}, "resistivity": {"method": "Calculated by the Kubo–Greenwood formula, in r²SCAN without spin, by our plane-wave PAW DFT code, at 500 eV on a shifted 3×3×3 mesh. The formula's delta function is broadened to a half-width of 0.1 eV at 1/e of its height. The conductivity is averaged over the axes. The structure is VASP's relaxed one, with no thermal motion, so the temperature enters only by the Fermi function. Spin–orbit coupling, localisation beyond the cell, and a real sample's impurities, voids and surfaces are left out.", "known_error": "It narrowly missed our bar on 93 measured amorphous metals with under 40% of Mn, Fe and Co. It was about 10% low on average, and the root-mean-square error of the logarithm was 26% (32% among films), against 53% for one constant. By a split made afterwards, the 71 that are based on transition metals give 21% against 28%, with 83% of clearly different pairs in the right order, where our bar is 85%. All ten that measure over 300 µΩ cm came out at 0.4 to 0.7 of that. Only one of the 93 held nitrogen, and none was a boride or phosphide of an early transition metal.", "cautions": ["Some of these results are doubtful; see the notes after them."], "at_300_k_microohm_cm": 159.0, "at_other_broadenings_microohm_cm": {"0.05 eV": 161.0, "0.2 eV": 153.0, "0.4 eV": 144.0}, "notes_on_the_results": {"cautions": ["In this cell, the program found no broadening at which the conductivity is level at 300 K.", "Among the checked alloys that were calculated at 100 to 200 µΩ cm, one constant did as well as this method (22%), so a small difference from another such alloy may not be real."]}}, "density_of_states": {"method": "Our sums over the same levels, in r²SCAN without spin, by our plane-wave PAW DFT code, each broadened by exp(−x²/s²) with s = 0.15 eV, and counting both spins.", "known_error": "It wasn't checked against measurements. A measured Sommerfeld coefficient is larger than the bare one, by the electrons' coupling to vibrations and spins.", "at_the_fermi_level_per_ev_and_atom": 0.86}, "run_times": ["r²SCAN ground state and Kubo–Greenwood sums in our DFT code (100 atoms): 372 s on 16 vCPUs (AMD EPYC)."]}